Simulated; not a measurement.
{"formula": "Ca2FeN2", "space_group": "C2/m", "property": "surface energy and band edges", "of": {"face": "(0 1 0)", "termination": "Ca2FeN2, with Ca2FeN2 at 2.48 Å beneath it as cut"}, "method": {"name": "r²SCAN on a slab", "program": "dft"}, "notes": ["The cut breaks 12.7 Ca–N (2.48 to 2.51 Å) bonds per nm², for the two new faces together.", "The slab is bare and stoichiometric. A learned potential (PET-OMat) chose its cut and starting positions, from which r²SCAN relaxed it, with its middle held.", "The remaining notes are on the crystal's structure and ground state.", "r²SCAN can choose the wrong magnetic order, or give one to a crystal that really has none."], "caution": "Some of these results are doubtful; see the notes after them.", "values": {"surface_energy_J_per_m2": null, "ionisation_energy_eV": null, "electron_affinity_eV": null}, "structure": {"cell": {"a": 10.835, "b": 4.957, "c": 6.778, "beta": 121}, "sites": [["Ca", "4i", 0.0393, 0, 0.2653], ["Ca", "4i", 0.3222, 0, 0.907], ["Fe", "4i", 0.3706, 0, 0.376], ["N", "4i", 0.1876, 0, 0.1117], ["N", "4i", 0.4797, 0, 0.698]], "relaxed_in": "r²SCAN", "starting_structure": "a calculated one from the Materials Project", "slab": {"atoms": 160, "thickness_A": 19.8, "surface_cell": {"a": 10.84, "b": 12.24, "gamma": 108.3}}}, "ground_state": {"method": "r²SCAN", "program": "dft", "energy_above_hull_meV_per_atom": 0, "magnetic_order": "antiferromagnetic"}, "notes_on_the_results": {"notes": ["The slab, or the cell that it's set against, may not have kept the crystal's state of spins and orbitals, since the slab has under a quarter of that cell's gap. So its figures are unreliable, and none is given as a value.", "The remaining notes are on the crystal's structure and ground state.", "Without a U, the gap in r²SCAN of a compound with moments on an open d shell can be several times too narrow."], "on_the_method": {"known_error": "None applies, since it gives no value."}}, "run_times": {"this_property": ["The learned potential PET-OMat, first guess at the structure, which DFT may not use (20 atoms): 9 s on 4 vCPUs (AMD EPYC).", "The learned potential PET-OMat, screening and relaxations of candidate slabs, 5 runs: from 11 s (at most 96 atoms) to 3.5 min (at most 96 atoms, 12 faces) on 16 vCPUs, summing to 8.0 min.", "r²SCAN relaxation in a fixed cell, 8 runs (spin-polarised, cell with vacuum): from 20 s (20 atoms, 25 k-points, 6 steps) to 6.3 min (160 atoms, 6 k-points, 6 steps) on 16 vCPUs (AMD EPYC), summing to 13 min.", "r²SCAN single point, 13 runs (spin-polarised): from 15 s (20 atoms, 36 k-points, cell with vacuum) to 3.5 min (160 atoms, 9 k-points, cell with vacuum) on 16 vCPUs (AMD EPYC), summing to 13 min.", "r²SCAN single point, 2 runs (20 atoms, 16 k-points, spin-polarised, cell with vacuum): 23 to 38 s each on 4 vCPUs (AMD EPYC).", "r²SCAN single point with band energies, 5 runs (spin-polarised): from 14 s (20 atoms, 100 k-points, bands at 1 k-point) to 8.3 min (160 atoms, 9 k-points, bands at 14 k-points, cell with vacuum) on 16 vCPUs, summing to 18 min.", "r²SCAN single point with band energies (20 atoms, 24 k-points, bands at 1 k-point, spin-polarised): 18 s on 4 vCPUs (AMD EPYC).", "HSE06 single point with band energies (20 atoms, 24 k-points, bands at 4 k-points, spin-polarised): 63 s on 16 vCPUs (AMD EPYC).", "HSE06 single point, 3 runs (spin-polarised, cell with vacuum): from 17 min (20 atoms, 16 k-points) to 68 min (40 atoms, 8 k-points) on 16 vCPUs (AMD EPYC), summing to 1.7 h.", "HSE06 single point, out of memory (100 atoms, 4 k-points, spin-polarised, cell with vacuum): 66 s on 16 vCPUs (AMD EPYC).", "Together these used 42 vCPU-hours.", "These runs were for 4 cuts of its faces together."]}}